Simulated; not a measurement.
{"formula": "CuBS2", "space_group": "I-42d", "property": "point defect", "of": {"defect": "S on B's site"}, "method": {"name": "r²SCAN supercell at one k-point, searched from several starting structures in PBEsol, corrected for its size, and set against HSE06's band edges", "program": "VASP 6.6.1, with our DFT code for the band edges and the permittivity, and pydefect 0.10.1 for the correction", "known_error": "This sort of defect wasn't checked systematically, but donors' levels deeper than 0.1 eV were 0.4 eV from measured ones on average, and anion vacancies' 0.6 eV; formation energies were 0.5 eV off for Schottky and Frenkel pairs, nearly all in halides, and a like calculation of neutral oxygen vacancies was 0.8 eV off."}, "notes": ["Charges from +3 to −3 were calculated, in a supercell of 64 atoms whose images lie 10.0 Å apart. There, at one mean-value k-point, away from Γ, VASP relaxed 23 defect structures with PBEsol, and then, with r²SCAN, the best at each charge that the defect held. A relaxation stops, often at its first step in the second functional, once it is predicted to gain under 4 meV more in the first or 8 meV in the second, and that gain is counted. One that runs out of steps may have up to 50 meV left. The size correction (after Kumagai and Oba) uses a static permittivity of 9.0 to 9.2 by axis.", "The remaining notes are on the crystal's structure and ground state.", "r²SCAN puts Cu's and Ag's filled d levels too high, so such a compound's gap is typically 0.6 to 1.1 eV too narrow, and can close."], "caution": "Some of these results are doubtful; see the notes after them.", "structure": {"cell": {"a": 4.988, "c": 9.042}, "sites": [["Cu", "4a", 0, 0, 0], ["B", "4b", 0, 0, 0.5], ["S", "8d", 0.303, 0.25, 0.125]], "relaxed_in": "r²SCAN", "starting_structure": "a calculated one from the Materials Project"}, "values": {"host_band_gap_eV": 2.77, "stable_charges": null, "transition_levels": [{"charges": "0/-1", "above_valence_band_eV": null, "below_conduction_band_eV": null}, {"charges": "-1/-2", "above_valence_band_eV": 2.04, "below_conduction_band_eV": 0.73}, {"charges": "-2/-3", "above_valence_band_eV": 2.52, "below_conduction_band_eV": 0.24}], "formation_energy_with_fermi_level_at_valence_band_top_eV": {"0": null, "-1": 5.35, "-2": 7.38, "-3": 9.91}, "formation_energy_with_fermi_level_in_mid_gap_eV": null, "growth_for_these_energies": {"favours_the_defect": "most", "chemical_potentials_from_elements_at_0_K_eV": {"S": -0.36, "B": -0.71}, "in_equilibrium_with": ["solid B₂S₃ from our own calculations", "solid Cu₃BS₄ from Alexandria"]}, "opposite_growth": {"chemical_potentials_from_elements_at_0_K_eV": {"S": -0.74, "B": -0.3}, "in_equilibrium_with": ["elemental Cu", "solid CuB₄S₂ from our own calculations"], "adds_to_formation_energy_eV": 0.79}, "unpaired_electrons": {"0": 1, "-1": 0, "-2": 1, "-3": 0}}, "ground_state": {"method": "r²SCAN", "program": "our DFT code", "energy_above_hull_meV_per_atom": 0, "magnetic_order": "none"}, "notes_on_the_results": {"notes": ["Aligned by the mean electrostatic potential, HSE06's valence-band top lies 0.72 eV below r²SCAN's, and its conduction-band bottom 0.08 eV above r²SCAN's, whose gap is 1.97 eV with the supercell's settings. Unless it is said below, a deep level stays put while those edges move, so its depth changes by that edge's shift.", "It isn't known whether the defect can turn positive.", "At a charge of 0, with one unpaired electron and 55% of the atoms' spin on three S and one Cu, it has 3 S at 2.13 to 2.34 Å, where B had 4 S at 1.95 Å, and lies 0.8 Å off the site. At a charge of −1, it has 3 S at 2.12 to 2.31 Å, where B had 4 S at 1.95 Å, and lies 0.8 Å off the site. At a charge of −2, with one unpaired electron and 64% of the atoms' spin on two S and one Cu, it has 2 S at 2.03 to 2.43 Å and 1 Cu at 2.20 Å, where B had 4 S at 1.95 Å, and lies 1.1 Å off the site, and one S atom has moved 0.9 Å away from the defect's site. At a charge of −3, it has 2 S at 2.03 to 2.47 Å and 2 Cu at 2.22 to 2.45 Å, where B had 4 S at 1.95 Å, and lies 1.2 Å off the site, and one S atom has moved 1.1 Å away from the defect's site.", "The following capture's numbers are only for information, and aren't settled, since the energy of one of its two charges isn't. At a charge of −1 the defect can capture a hole from the valence-band top, which frees 1.42 eV. The atoms then move, by 1.9 amu^½ Å in mass-weighted distance, and give 0.12 eV to phonons, so the emission peaks at 1.30 eV. Of that relaxation, 0.03 eV is the correction for the cell's size, mostly for the ions' polarisation beyond it. The motion and its forces are only those within the cell. By the forces that set off that motion, the phonons' mean energy is 44 meV. That makes the band 0.17 eV wide at half its height in the cold, and 0.21 eV at 300 K. The classical barrier to capture and the Huang–Rhys factor are too sensitive to the small forces that were left on the initial structure to be given. Any error in HSE06's gap passes into these energies. Stiff modes rule the phonons' mean energy, so a Huang–Rhys factor made from it would be a lower bound. In our tests in GaN, this method's emission peaks were 0.15 to 0.9 eV too low.", "That near the conduction-band bottom, and at so high a charge, (−2/−3) may not lie in the gap at all, given the error of the correction for the cell's size.", "This method gives each carrier all of its band edge's move from r²SCAN to HSE06, or none of it, though a carrier may really take a part. Carriers that several atoms near the defect share are given none, which may leave the calculated state too low at a charge of +3, +1, 0 and −2. Carriers in a wide orbital are given all of it, which raises the calculated state by 1.4 eV at a charge of +3 and 0.7 eV at +1, and may be too much. So the energy at a charge of +3, +1 or 0 turns on that, and isn't settled. That leaves the list of stable charges and the level (0/−1) unsettled.", "These further numbers aren't settled. A state at a charge of +2 isn't counted, since a carrier is too loosely held for this method to be trusted on its energy. If it is counted, then by r²SCAN's own states, at +3, +2, +1, 0, −1, −2 and −3, (+2/0) lies 0.03 eV above the valence-band top. A carrier in a wide orbital is counted from its band edge there, and moves with it from r²SCAN to HSE06. The energy of so spread a hole depends on the cell. At its one k-point, the perfect crystal's highest filled level lies 0.16 eV below the valence-band top.", "The charge +1 would be stable if its energy weren't taken to move with the valence-band top from r²SCAN to HSE06. In our runs HSE06 gave about two thirds of such defects a positive charge, so any level near that band may be wrong, and +1 may be stable.", "These numbers aren't settled, and are only for information. The charges that came out stable are 0, −1, −2 and −3. With the Fermi level at the valence-band top, the formation energy came out at 4.83 eV at a charge of +3, 4.11 eV at +1 and 3.93 eV at 0. Counted from the valence-band top, the runs put the level (0/−1) at 1.42 eV. In mid-gap the formation energy came out at 3.93 eV.", "The size correction reaches 1.6 eV, so the energy at a charge of −3 is less sure. Only the nearest neighbours are listed, so longer bonds may be left out. HSE06 often makes so wide a gap too narrow, by a few tenths of an eV or, in the widest, by over 2 eV, so levels may lie further from one edge or both than is given, and one just inside the true gap may be missed. The edges' error also passes into the formation energies of charged states, and of those with a shallow or localised carrier."]}, "run_times": {"this_property": ["Our DFT code, r²SCAN single point (8 atoms, 75 k-points): 4 s on 4 vCPUs (AMD EPYC).", "Our DFT code, HSE06 single point with band energies (8 atoms, 75 k-points, bands at 2 k-points): 20 s on 16 vCPUs (AMD EPYC).", "Our DFT code, r²SCAN single point with band energies (8 atoms, 6×6×6 k-mesh, bands at 4 k-points): 6 s on 4 vCPUs (AMD EPYC).", "Our DFT code, r²SCAN DFPT Γ-point phonons, permittivity and Born charges with their ground state (8 atoms, 128 k-points, 128-point k-mesh for the density and further k-points of its own for the field's response): 12 s on 16 vCPUs (AMD EPYC).", "pydefect, finite-size charge corrections, 27 runs: 2 to 3 s each on 4 vCPUs (AMD EPYC), summing to 62 s.", "Its runs, timed or not, include those on the perfect crystal, and any on an element, but not those behind its hull of competing phases."]}}